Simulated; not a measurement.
{"series": "dissociative adsorption, as the crystal changes (reaction: BH₃(g) → BH₂* + H*; face: (110); cover of the other sites: H; site: two bonded surface atoms)", "what_changes": "the crystal", "about": "These values are gathered from the members' own records, and the series may have further members that aren't given here. A pair of members is compared in the methods that have both. The methods disagree on it if two put it in opposite orders, each by more than any stated margin, and it's otherwise too close to tell if one is within that margin. Signs are counted likewise. A percentage is null where the mean size is within the margin. Agreement between methods doesn't show that they're right.", "quantities": [{"quantity": "the barrier from the lowest earlier minimum on the surface to the saddle, in eV", "methods_and_checks": [{"for": ["Ge, at two bonded surface atoms (bare Ge and bare Ge)", "Si, at two bonded surface atoms (bare Si and bare Si)"], "about": "Plane-wave PAW DFT on slabs in the DFT code, with no zero-point terms. A learned potential proposed the structures, r²SCAN+rVV10 converged them, and any other method is a single point on those. This sort of step missed our check against measurements. Against 3 measured activation energies of hydrides' and HCl's sticking on Si(001) and Ge(001), with zero-point terms added and the lowest of our mechanisms for each, r²SCAN+rVV10 was off by 0.33 eV on average (98% of their mean size), and too low in each. On the same structures the error was 0.26 eV (77%) in HSE06-D3(BJ), 0.21 eV (62%) in rev-vdW-DF2, 0.19 eV (57%) in RPBE. An apparent activation energy of sticking is only a rough measure of the saddle's energy from the gas. RPBE has no dispersion term, so can put a state that dispersion binds, as it does a large adsorbed molecule, far too high. The methods' agreement is therefore also counted without it. A value “on a cluster” is a hybrid's on the slab, corrected to the named method on a cluster that is cut from it, and so isn't independent of that hybrid's."}, {"for": ["diamond, at two bonded surface atoms (bare C and bare C)"], "about": "Plane-wave PAW DFT on slabs in the DFT code, with no zero-point terms. A learned potential proposed the structures, r²SCAN+rVV10 converged them, and any other method is a single point on those. This sort of step missed our check against measurements. Against 3 measured activation energies of hydrides' and HCl's sticking on Si(001) and Ge(001), with zero-point terms added and the lowest of our mechanisms for each, r²SCAN+rVV10 was off by 0.33 eV on average (98% of their mean size), and too low in each. On the same structures the error was 0.26 eV (77%) in HSE06-D3(BJ), 0.21 eV (62%) in rev-vdW-DF2, 0.19 eV (57%) in RPBE. An apparent activation energy of sticking is only a rough measure of the saddle's energy from the gas. RPBE has no dispersion term, so can put a state that dispersion binds, as it does a large adsorbed molecule, far too high. The methods' agreement is therefore also counted without it."}], "members": [{"member": "Ge, at two bonded surface atoms (bare Ge and bare Ge)", "r²SCAN+rVV10": 0.23, "CCSD(T) on a cluster": 0.19, "HSE06-D3(BJ)": 0.21, "rev-vdW-DF2": 0.29, "RPBE": 0.3, "ωB97M-V on a cluster": 0.17}, {"member": "Si, at two bonded surface atoms (bare Si and bare Si)", "note": "Its own record lists a doubt. Its path starts with one bond already parted, for which no saddle was located.", "r²SCAN+rVV10": 0.03, "CCSD(T) on a cluster": -0.01, "HSE06-D3(BJ)": 0.02, "rev-vdW-DF2": 0.03, "RPBE": 0.03, "ωB97M-V on a cluster": -0.01}, {"member": "diamond, at two bonded surface atoms (bare C and bare C)", "r²SCAN+rVV10": 0.09, "HSE06-D3(BJ)": 0.03, "rev-vdW-DF2": 0.09, "RPBE": 0.15, "ωB97M-V": 0.04}], "agreement": {"margin": 0.03, "all methods but CCSD(T) on a cluster and RPBE and ωB97M-V on a cluster": {"on_each_member's_sign": {"agree": 1, "disagree": 0, "too_close_to_tell": 2}, "on_each_pair's_order": {"agree": 2, "disagree": 0, "too_close_to_tell": 1}}, "all methods": {"on_each_member's_sign": {"agree": 1, "disagree": 0, "too_close_to_tell": 2}, "on_each_pair's_order": {"agree": 2, "disagree": 0, "too_close_to_tell": 1}}, "HSE06-D3(BJ) against r²SCAN+rVV10": {"on_each_member's_sign": {"agree": 1, "disagree": 0, "too_close_to_tell": 2}, "on_each_pair's_order": {"agree": 2, "disagree": 0, "too_close_to_tell": 1}, "mean_difference": -0.03, "mean_absolute_difference_as_percent_of_the_mean_size": 25.7, "mean_absolute_difference_in_changes_between_members_as_percent_of_their_mean_size": 25.0}, "rev-vdW-DF2 against r²SCAN+rVV10": {"on_each_member's_sign": {"agree": 2, "disagree": 0, "too_close_to_tell": 1}, "on_each_pair's_order": {"agree": 3, "disagree": 0}, "mean_difference": 0.02, "mean_absolute_difference_as_percent_of_the_mean_size": 17.1, "mean_absolute_difference_in_changes_between_members_as_percent_of_their_mean_size": 30.0}, "RPBE against r²SCAN+rVV10": {"on_each_member's_sign": {"agree": 2, "disagree": 0, "too_close_to_tell": 1}, "on_each_pair's_order": {"agree": 3, "disagree": 0}, "mean_difference": 0.0433, "mean_absolute_difference_as_percent_of_the_mean_size": 37.1, "mean_absolute_difference_in_changes_between_members_as_percent_of_their_mean_size": 35.0}, "CCSD(T) on a cluster against r²SCAN+rVV10": {"on_each_member's_sign": {"agree": 1, "disagree": 0, "too_close_to_tell": 1}, "on_each_pair's_order": {"agree": 1, "disagree": 0}, "mean_difference": -0.04, "mean_absolute_difference_as_percent_of_the_mean_size": 30.8, "mean_absolute_difference_in_changes_between_members_as_percent_of_their_mean_size": 0.0}, "ωB97M-V on a cluster against r²SCAN+rVV10": {"on_each_member's_sign": {"agree": 1, "disagree": 0, "too_close_to_tell": 1}, "on_each_pair's_order": {"agree": 1, "disagree": 0}, "mean_difference": -0.05, "mean_absolute_difference_as_percent_of_the_mean_size": 38.5, "mean_absolute_difference_in_changes_between_members_as_percent_of_their_mean_size": 10.0}}}, {"quantity": "the largest rise on the whole way from the reactants to the products, any desorption included, in eV", "methods_and_checks": [{"for": ["Ge, at two bonded surface atoms (bare Ge and bare Ge)", "Si, at two bonded surface atoms (bare Si and bare Si)"], "about": "Plane-wave PAW DFT on slabs in the DFT code, with no zero-point terms. A learned potential proposed the structures, r²SCAN+rVV10 converged them, and any other method is a single point on those. This sort of step missed our check against measurements. Against 3 measured activation energies of hydrides' and HCl's sticking on Si(001) and Ge(001), with zero-point terms added and the lowest of our mechanisms for each, r²SCAN+rVV10 was off by 0.33 eV on average (98% of their mean size), and too low in each. On the same structures the error was 0.26 eV (77%) in HSE06-D3(BJ), 0.21 eV (62%) in rev-vdW-DF2, 0.19 eV (57%) in RPBE. An apparent activation energy of sticking is only a rough measure of the saddle's energy from the gas. RPBE has no dispersion term, so can put a state that dispersion binds, as it does a large adsorbed molecule, far too high. The methods' agreement is therefore also counted without it. A value “on a cluster” is a hybrid's on the slab, corrected to the named method on a cluster that is cut from it, and so isn't independent of that hybrid's."}, {"for": ["diamond, at two bonded surface atoms (bare C and bare C)"], "about": "Plane-wave PAW DFT on slabs in the DFT code, with no zero-point terms. A learned potential proposed the structures, r²SCAN+rVV10 converged them, and any other method is a single point on those. This sort of step missed our check against measurements. Against 3 measured activation energies of hydrides' and HCl's sticking on Si(001) and Ge(001), with zero-point terms added and the lowest of our mechanisms for each, r²SCAN+rVV10 was off by 0.33 eV on average (98% of their mean size), and too low in each. On the same structures the error was 0.26 eV (77%) in HSE06-D3(BJ), 0.21 eV (62%) in rev-vdW-DF2, 0.19 eV (57%) in RPBE. An apparent activation energy of sticking is only a rough measure of the saddle's energy from the gas. RPBE has no dispersion term, so can put a state that dispersion binds, as it does a large adsorbed molecule, far too high. The methods' agreement is therefore also counted without it."}], "members": [{"member": "Ge, at two bonded surface atoms (bare Ge and bare Ge)", "r²SCAN+rVV10": 0.23, "CCSD(T) on a cluster": 0.19, "HSE06-D3(BJ)": 0.21, "rev-vdW-DF2": 0.29, "RPBE": 0.3, "ωB97M-V on a cluster": 0.17}, {"member": "Si, at two bonded surface atoms (bare Si and bare Si)", "note": "Its own record lists a doubt. Its path starts with one bond already parted, for which no saddle was located.", "r²SCAN+rVV10": 0.03, "CCSD(T) on a cluster": -0.01, "HSE06-D3(BJ)": 0.02, "rev-vdW-DF2": 0.03, "RPBE": 0.03, "ωB97M-V on a cluster": -0.01}, {"member": "diamond, at two bonded surface atoms (bare C and bare C)", "r²SCAN+rVV10": 0.09, "HSE06-D3(BJ)": 0.03, "rev-vdW-DF2": 0.09, "RPBE": 0.15, "ωB97M-V": 0.04}], "agreement": {"margin": 0.03, "all methods but CCSD(T) on a cluster and RPBE and ωB97M-V on a cluster": {"on_each_member's_sign": {"agree": 1, "disagree": 0, "too_close_to_tell": 2}, "on_each_pair's_order": {"agree": 2, "disagree": 0, "too_close_to_tell": 1}}, "all methods": {"on_each_member's_sign": {"agree": 1, "disagree": 0, "too_close_to_tell": 2}, "on_each_pair's_order": {"agree": 2, "disagree": 0, "too_close_to_tell": 1}}, "HSE06-D3(BJ) against r²SCAN+rVV10": {"on_each_member's_sign": {"agree": 1, "disagree": 0, "too_close_to_tell": 2}, "on_each_pair's_order": {"agree": 2, "disagree": 0, "too_close_to_tell": 1}, "mean_difference": -0.03, "mean_absolute_difference_as_percent_of_the_mean_size": 25.7, "mean_absolute_difference_in_changes_between_members_as_percent_of_their_mean_size": 25.0}, "rev-vdW-DF2 against r²SCAN+rVV10": {"on_each_member's_sign": {"agree": 2, "disagree": 0, "too_close_to_tell": 1}, "on_each_pair's_order": {"agree": 3, "disagree": 0}, "mean_difference": 0.02, "mean_absolute_difference_as_percent_of_the_mean_size": 17.1, "mean_absolute_difference_in_changes_between_members_as_percent_of_their_mean_size": 30.0}, "RPBE against r²SCAN+rVV10": {"on_each_member's_sign": {"agree": 2, "disagree": 0, "too_close_to_tell": 1}, "on_each_pair's_order": {"agree": 3, "disagree": 0}, "mean_difference": 0.0433, "mean_absolute_difference_as_percent_of_the_mean_size": 37.1, "mean_absolute_difference_in_changes_between_members_as_percent_of_their_mean_size": 35.0}, "CCSD(T) on a cluster against r²SCAN+rVV10": {"on_each_member's_sign": {"agree": 1, "disagree": 0, "too_close_to_tell": 1}, "on_each_pair's_order": {"agree": 1, "disagree": 0}, "mean_difference": -0.04, "mean_absolute_difference_as_percent_of_the_mean_size": 30.8, "mean_absolute_difference_in_changes_between_members_as_percent_of_their_mean_size": 0.0}, "ωB97M-V on a cluster against r²SCAN+rVV10": {"on_each_member's_sign": {"agree": 1, "disagree": 0, "too_close_to_tell": 1}, "on_each_pair's_order": {"agree": 1, "disagree": 0}, "mean_difference": -0.05, "mean_absolute_difference_as_percent_of_the_mean_size": 38.5, "mean_absolute_difference_in_changes_between_members_as_percent_of_their_mean_size": 10.0}}}, {"quantity": "the saddle's energy from the gas, in eV", "methods_and_checks": [{"for": ["Ge, at two bonded surface atoms (bare Ge and bare Ge)", "Si, at two bonded surface atoms (bare Si and bare Si)"], "about": "Plane-wave PAW DFT on slabs in the DFT code, with no zero-point terms. A learned potential proposed the structures, r²SCAN+rVV10 converged them, and any other method is a single point on those. This sort of step missed our check against measurements. Against 3 measured activation energies of hydrides' and HCl's sticking on Si(001) and Ge(001), with zero-point terms added and the lowest of our mechanisms for each, r²SCAN+rVV10 was off by 0.33 eV on average (98% of their mean size), and too low in each. On the same structures the error was 0.26 eV (77%) in HSE06-D3(BJ), 0.21 eV (62%) in rev-vdW-DF2, 0.19 eV (57%) in RPBE. An apparent activation energy of sticking is only a rough measure of the saddle's energy from the gas. RPBE has no dispersion term, so can put a state that dispersion binds, as it does a large adsorbed molecule, far too high. The methods' agreement is therefore also counted without it. A value “on a cluster” is a hybrid's on the slab, corrected to the named method on a cluster that is cut from it, and so isn't independent of that hybrid's."}, {"for": ["diamond, at two bonded surface atoms (bare C and bare C)"], "about": "Plane-wave PAW DFT on slabs in the DFT code, with no zero-point terms. A learned potential proposed the structures, r²SCAN+rVV10 converged them, and any other method is a single point on those. This sort of step missed our check against measurements. Against 3 measured activation energies of hydrides' and HCl's sticking on Si(001) and Ge(001), with zero-point terms added and the lowest of our mechanisms for each, r²SCAN+rVV10 was off by 0.33 eV on average (98% of their mean size), and too low in each. On the same structures the error was 0.26 eV (77%) in HSE06-D3(BJ), 0.21 eV (62%) in rev-vdW-DF2, 0.19 eV (57%) in RPBE. An apparent activation energy of sticking is only a rough measure of the saddle's energy from the gas. RPBE has no dispersion term, so can put a state that dispersion binds, as it does a large adsorbed molecule, far too high. The methods' agreement is therefore also counted without it."}], "members": [{"member": "Ge, at two bonded surface atoms (bare Ge and bare Ge)", "r²SCAN+rVV10": -0.87, "CCSD(T) on a cluster": -0.69, "HSE06-D3(BJ)": -0.92, "rev-vdW-DF2": -0.68, "RPBE": -0.37, "ωB97M-V on a cluster": -0.77}, {"member": "Si, at two bonded surface atoms (bare Si and bare Si)", "note": "Its own record lists a doubt. Its path starts with one bond already parted, for which no saddle was located.", "r²SCAN+rVV10": -1.92, "CCSD(T) on a cluster": -1.71, "HSE06-D3(BJ)": -1.89, "rev-vdW-DF2": -1.68, "RPBE": -1.34, "ωB97M-V on a cluster": -1.75}, {"member": "diamond, at two bonded surface atoms (bare C and bare C)", "r²SCAN+rVV10": -1.4, "HSE06-D3(BJ)": -1.47, "rev-vdW-DF2": -1.4, "RPBE": -0.83, "ωB97M-V": -1.44}], "agreement": {"margin": 0.03, "all methods but CCSD(T) on a cluster and RPBE and ωB97M-V on a cluster": {"on_each_member's_sign": {"agree": 3, "disagree": 0}, "on_each_pair's_order": {"agree": 3, "disagree": 0}}, "all methods": {"on_each_member's_sign": {"agree": 3, "disagree": 0}, "on_each_pair's_order": {"agree": 3, "disagree": 0}}, "HSE06-D3(BJ) against r²SCAN+rVV10": {"on_each_member's_sign": {"agree": 3, "disagree": 0}, "on_each_pair's_order": {"agree": 3, "disagree": 0}, "mean_difference": -0.03, "mean_absolute_difference_as_percent_of_the_mean_size": 3.6, "mean_absolute_difference_in_changes_between_members_as_percent_of_their_mean_size": 9.5}, "rev-vdW-DF2 against r²SCAN+rVV10": {"on_each_member's_sign": {"agree": 3, "disagree": 0}, "on_each_pair's_order": {"agree": 3, "disagree": 0}, "mean_difference": 0.143, "mean_absolute_difference_as_percent_of_the_mean_size": 10.3, "mean_absolute_difference_in_changes_between_members_as_percent_of_their_mean_size": 22.9}, "RPBE against r²SCAN+rVV10": {"on_each_member's_sign": {"agree": 3, "disagree": 0}, "on_each_pair's_order": {"agree": 3, "disagree": 0}, "mean_difference": 0.55, "mean_absolute_difference_as_percent_of_the_mean_size": 39.4, "mean_absolute_difference_in_changes_between_members_as_percent_of_their_mean_size": 7.6}, "CCSD(T) on a cluster against r²SCAN+rVV10": {"on_each_member's_sign": {"agree": 2, "disagree": 0}, "on_each_pair's_order": {"agree": 1, "disagree": 0}, "mean_difference": 0.195, "mean_absolute_difference_as_percent_of_the_mean_size": 14.0, "mean_absolute_difference_in_changes_between_members_as_percent_of_their_mean_size": 2.9}, "ωB97M-V on a cluster against r²SCAN+rVV10": {"on_each_member's_sign": {"agree": 2, "disagree": 0}, "on_each_pair's_order": {"agree": 1, "disagree": 0}, "mean_difference": 0.135, "mean_absolute_difference_as_percent_of_the_mean_size": 9.7, "mean_absolute_difference_in_changes_between_members_as_percent_of_their_mean_size": 6.7}}}, {"quantity": "the adsorption energy, in eV", "methods_and_checks": [{"for": ["Ge, at two bonded surface atoms (bare Ge and bare Ge)"], "about": "Plane-wave PAW DFT on slabs in the DFT code, with no zero-point terms. A learned potential proposed the structures, r²SCAN+rVV10 converged them, and any other method is a single point on those. This sort of step missed our check against measurements. Against 3 measured activation energies of hydrides' and HCl's sticking on Si(001) and Ge(001), with zero-point terms added and the lowest of our mechanisms for each, r²SCAN+rVV10 was off by 0.33 eV on average (98% of their mean size), and too low in each. On the same structures the error was 0.26 eV (77%) in HSE06-D3(BJ), 0.21 eV (62%) in rev-vdW-DF2, 0.19 eV (57%) in RPBE. An apparent activation energy of sticking is only a rough measure of the saddle's energy from the gas. RPBE has no dispersion term, so can put a state that dispersion binds, as it does a large adsorbed molecule, far too high. The methods' agreement is therefore also counted without it. A value “on a cluster” is a hybrid's on the slab, corrected to the named method on a cluster that is cut from it, and so isn't independent of that hybrid's."}, {"for": ["diamond, at two bonded surface atoms (bare C and bare C)"], "about": "Plane-wave PAW DFT on slabs in the DFT code, with no zero-point terms. A learned potential proposed the structures, r²SCAN+rVV10 converged them, and any other method is a single point on those. This sort of step missed our check against measurements. Against 3 measured activation energies of hydrides' and HCl's sticking on Si(001) and Ge(001), with zero-point terms added and the lowest of our mechanisms for each, r²SCAN+rVV10 was off by 0.33 eV on average (98% of their mean size), and too low in each. On the same structures the error was 0.26 eV (77%) in HSE06-D3(BJ), 0.21 eV (62%) in rev-vdW-DF2, 0.19 eV (57%) in RPBE. An apparent activation energy of sticking is only a rough measure of the saddle's energy from the gas. RPBE has no dispersion term, so can put a state that dispersion binds, as it does a large adsorbed molecule, far too high. The methods' agreement is therefore also counted without it."}], "members": [{"member": "Ge, at two bonded surface atoms (bare Ge and bare Ge)", "r²SCAN+rVV10": -1.2, "CCSD(T) on a cluster": -1.02, "HSE06-D3(BJ)": -1.19, "rev-vdW-DF2": -0.88, "RPBE": -0.54, "ωB97M-V on a cluster": -1.01}, {"member": "diamond, at two bonded surface atoms (bare C and bare C)", "r²SCAN+rVV10": -1.5, "HSE06-D3(BJ)": -1.51, "rev-vdW-DF2": -1.48, "RPBE": -0.99, "ωB97M-V": -1.48}], "agreement": {"margin": 0.03, "all methods but CCSD(T) on a cluster and RPBE and ωB97M-V on a cluster": {"on_each_member's_sign": {"agree": 2, "disagree": 0}, "on_each_pair's_order": {"agree": 1, "disagree": 0}}, "all methods": {"on_each_member's_sign": {"agree": 2, "disagree": 0}, "on_each_pair's_order": {"agree": 1, "disagree": 0}}, "HSE06-D3(BJ) against r²SCAN+rVV10": {"on_each_member's_sign": {"agree": 2, "disagree": 0}, "on_each_pair's_order": {"agree": 1, "disagree": 0}, "mean_difference": 0.0, "mean_absolute_difference_as_percent_of_the_mean_size": 0.7, "mean_absolute_difference_in_changes_between_members_as_percent_of_their_mean_size": 6.7}, "rev-vdW-DF2 against r²SCAN+rVV10": {"on_each_member's_sign": {"agree": 2, "disagree": 0}, "on_each_pair's_order": {"agree": 1, "disagree": 0}, "mean_difference": 0.17, "mean_absolute_difference_as_percent_of_the_mean_size": 12.6, "mean_absolute_difference_in_changes_between_members_as_percent_of_their_mean_size": 100.0}, "RPBE against r²SCAN+rVV10": {"on_each_member's_sign": {"agree": 2, "disagree": 0}, "on_each_pair's_order": {"agree": 1, "disagree": 0}, "mean_difference": 0.585, "mean_absolute_difference_as_percent_of_the_mean_size": 43.3, "mean_absolute_difference_in_changes_between_members_as_percent_of_their_mean_size": 50.0}}}, {"quantity": "the reaction energy, in eV", "methods_and_checks": [{"for": ["Ge, at two bonded surface atoms (bare Ge and bare Ge)", "Si, at two bonded surface atoms (bare Si and bare Si)"], "about": "Plane-wave PAW DFT on slabs in the DFT code, with no zero-point terms. A learned potential proposed the structures, r²SCAN+rVV10 converged them, and any other method is a single point on those. This sort of step missed our check against measurements. Against 3 measured activation energies of hydrides' and HCl's sticking on Si(001) and Ge(001), with zero-point terms added and the lowest of our mechanisms for each, r²SCAN+rVV10 was off by 0.33 eV on average (98% of their mean size), and too low in each. On the same structures the error was 0.26 eV (77%) in HSE06-D3(BJ), 0.21 eV (62%) in rev-vdW-DF2, 0.19 eV (57%) in RPBE. An apparent activation energy of sticking is only a rough measure of the saddle's energy from the gas. RPBE has no dispersion term, so can put a state that dispersion binds, as it does a large adsorbed molecule, far too high. The methods' agreement is therefore also counted without it. A value “on a cluster” is a hybrid's on the slab, corrected to the named method on a cluster that is cut from it, and so isn't independent of that hybrid's."}, {"for": ["diamond, at two bonded surface atoms (bare C and bare C)"], "about": "Plane-wave PAW DFT on slabs in the DFT code, with no zero-point terms. A learned potential proposed the structures, r²SCAN+rVV10 converged them, and any other method is a single point on those. This sort of step missed our check against measurements. Against 3 measured activation energies of hydrides' and HCl's sticking on Si(001) and Ge(001), with zero-point terms added and the lowest of our mechanisms for each, r²SCAN+rVV10 was off by 0.33 eV on average (98% of their mean size), and too low in each. On the same structures the error was 0.26 eV (77%) in HSE06-D3(BJ), 0.21 eV (62%) in rev-vdW-DF2, 0.19 eV (57%) in RPBE. An apparent activation energy of sticking is only a rough measure of the saddle's energy from the gas. RPBE has no dispersion term, so can put a state that dispersion binds, as it does a large adsorbed molecule, far too high. The methods' agreement is therefore also counted without it."}], "members": [{"member": "Ge, at two bonded surface atoms (bare Ge and bare Ge)", "r²SCAN+rVV10": -1.42, "CCSD(T) on a cluster": -1.39, "HSE06-D3(BJ)": -1.43, "rev-vdW-DF2": -1.03, "RPBE": -0.7, "ωB97M-V on a cluster": -1.38}, {"member": "Si, at two bonded surface atoms (bare Si and bare Si)", "note": "Its own record lists a doubt.", "r²SCAN+rVV10": -2.23, "CCSD(T) on a cluster": -2.1, "HSE06-D3(BJ)": -2.18, "rev-vdW-DF2": -2.01, "RPBE": -1.67, "ωB97M-V on a cluster": -2.12}, {"member": "diamond, at two bonded surface atoms (bare C and bare C)", "r²SCAN+rVV10": -3.1, "HSE06-D3(BJ)": -3.31, "rev-vdW-DF2": -3.0, "RPBE": -2.36, "ωB97M-V": -3.37}], "agreement": {"margin": 0.03, "all methods but CCSD(T) on a cluster and RPBE and ωB97M-V on a cluster": {"on_each_member's_sign": {"agree": 3, "disagree": 0}, "on_each_pair's_order": {"agree": 3, "disagree": 0}}, "all methods": {"on_each_member's_sign": {"agree": 3, "disagree": 0}, "on_each_pair's_order": {"agree": 3, "disagree": 0}}, "HSE06-D3(BJ) against r²SCAN+rVV10": {"on_each_member's_sign": {"agree": 3, "disagree": 0}, "on_each_pair's_order": {"agree": 3, "disagree": 0}, "mean_difference": -0.0567, "mean_absolute_difference_as_percent_of_the_mean_size": 4.0, "mean_absolute_difference_in_changes_between_members_as_percent_of_their_mean_size": 15.5}, "rev-vdW-DF2 against r²SCAN+rVV10": {"on_each_member's_sign": {"agree": 3, "disagree": 0}, "on_each_pair's_order": {"agree": 3, "disagree": 0}, "mean_difference": 0.237, "mean_absolute_difference_as_percent_of_the_mean_size": 10.5, "mean_absolute_difference_in_changes_between_members_as_percent_of_their_mean_size": 17.3}, "RPBE against r²SCAN+rVV10": {"on_each_member's_sign": {"agree": 3, "disagree": 0}, "on_each_pair's_order": {"agree": 3, "disagree": 0}, "mean_difference": 0.673, "mean_absolute_difference_as_percent_of_the_mean_size": 29.9, "mean_absolute_difference_in_changes_between_members_as_percent_of_their_mean_size": 10.7}, "CCSD(T) on a cluster against r²SCAN+rVV10": {"on_each_member's_sign": {"agree": 2, "disagree": 0}, "on_each_pair's_order": {"agree": 1, "disagree": 0}, "mean_difference": 0.08, "mean_absolute_difference_as_percent_of_the_mean_size": 4.4, "mean_absolute_difference_in_changes_between_members_as_percent_of_their_mean_size": 12.3}, "ωB97M-V on a cluster against r²SCAN+rVV10": {"on_each_member's_sign": {"agree": 2, "disagree": 0}, "on_each_pair's_order": {"agree": 1, "disagree": 0}, "mean_difference": 0.075, "mean_absolute_difference_as_percent_of_the_mean_size": 4.1, "mean_absolute_difference_in_changes_between_members_as_percent_of_their_mean_size": 8.6}}}]}